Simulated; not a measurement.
{"formula": "TiRh", "space_group": "P4/mmm", "property": "sound speeds, the Debye temperature, and rough estimates of the thermal conductivity", "method": {"name": "Christoffel's equation for sound, starting from the crystal as relaxed in rVV10", "program": "VASP 6.6.1", "run_in": "rVV10", "by_quantity": ["Debye temperature, longitudinal speed of sound, transverse speed of sound: rVV10, from the elastic constants"], "in_general": "The elastic constants, from strained cells in the ground state's own method, give the speeds and the Debye temperature. Cahill's model gives the conductivity of a glass, and Slack's formula a rough one for the crystal, with no scattering calculated and the anharmonicity guessed from Poisson's ratio. In our test on 51 measured crystals, with r²SCAN's elastic constants, Slack's was typically off by a factor of 2.6, either way. The ground state's own program gives the stresses. Our own scripts fit the elastic constants to them, and apply the published formulas."}, "values": {"longitudinal_sound_speed_of_a_polycrystal_in_km/s": 5.54, "shear_sound_speed_of_a_polycrystal_in_km/s": 2.43, "Debye_mean_of_the_sound_speeds_in_km/s": 2.74, "highest_sound_speed_in_any_direction_in_km/s": 5.6, "lowest_sound_speed_in_any_direction_in_km/s": 2.24, "acoustic_impedance_of_a_polycrystal_in_MRayl": 45.5, "Debye_temperature_from_the_elastic_constants_in_K": 329, "least_lattice_thermal_conductivity_at_300_K_by_Cahill's_model_in_W/(m_K)": 0.84, "lattice_thermal_conductivity_at_300_K_by_Slack's_formula_in_W/(m_K)": null}, "structure": {"cell": {"a": 2.986, "c": 3.42}, "sites": [["Ti", "1a", 0, 0, 0], ["Rh", "1d", 0.5, 0.5, 0.5]], "relaxed_in": "rVV10", "starting_structure": "a calculated one from the Materials Project"}, "notes_on_the_results": {"notes": ["Sound, from the elastic constants by VASP's rVV10: in a polycrystal 5.54 km/s lengthwise and 2.43 in shear, from a bulk modulus of 187 GPa, a shear modulus of 48.4 GPa and a density of 8.21 g/cm³. Its acoustic impedance is 45.5 MRayl.", "The three waves' speeds in km/s are 5.57, 2.48 and 2.37 along a; 5.46, 2.48 and 2.48 along c. Over all directions they range from 2.24 to 5.60.", "Debye temperature: 329 K, from a mean speed of 2.74 km/s, which is over the single crystal's directions and weights the slowest waves most.", "Cahill's model gives 0.84 W/(m K) at 300 K for the conductivity that its lattice would have as a glass, which is roughly the least that it could have.", "In rVV10 it is a metal, whose electrons carry and scatter heat, so Slack's estimate is left out."]}, "run_times": {"this_calculation": ["The learned potential PET-OMat, finite-difference Hessian to precondition DFT's relaxation, 4 runs (2 atoms): 1 s each on 4 vCPUs (AMD EPYC), summing to 4 s.", "VASP, rVV10 relaxation in a fixed cell for the elastic constants, 4 runs (2 atoms, 17,496 k-points, 1 step): 4.2 to 23 min each on 16 vCPUs (Intel Xeon), summing to 52 min.", "Together these used 14 vCPU-hours."]}}